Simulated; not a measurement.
{"fragment": "Ni(CH3)Cl", "formula": "NiCH3Cl", "face": "NiAl(110)", "about": "Part of a network of reactions for the thermal atomic layer deposition of NiAl on itself. The slab was cut from the crystal at rev-vdW-DF2's lattice (a = 2.881 Å), and is 6.2 Å thick, with its lowest 50% of atoms held and Al and Ni outermost. In rev-vdW-DF2 it had the lowest surface energy of 8 endings of 5 low-index faces that aren't polar, each in its smallest cell, at chemical potentials midway between those of the film's equilibria with its two neighbouring solids. In rev-vdW-DF2's tests of this slab with Cl, CO and an adatom, a finer k-mesh than the energies' moved an energy of adsorption by up to 0.02 eV (1.2%), a wider cell (where the site was the same) by 0.01 eV (1.1%), and more held layers by 0.04 eV (2.9%), where the percentages are of those energies' mean size.", "method": "Plane-wave PAW DFT. rev-vdW-DF2 made the structures and vibrations, from starts that learned potentials proposed, and r²SCAN+rVV10, optB88-vdW and RPBE are single points on those structures. optB88-vdW is close kin to rev-vdW-DF2, so their agreement shows little, and RPBE has no dispersion, so it binds large fragments too weakly. A star marks what is adsorbed. Each fragment is alone in its cell on a clean face, where a film that grows is crowded and rough. Energies are electronic, with no zero-point energy unless they say so. The slab is Al32Ni32, with its lowest 32 atoms held, in a cell of 0.94 nm² by 22.5 Å, with a dipole correction. Its k-mesh is 2×2 shifted for structures and 3×3 for energies, which are extrapolated from a Gaussian smearing of 0.2 eV. Each energy had a search for lower electronic states. rev-vdW-DF2's also tested for a magnet, and the other methods have spin only where it found one. Free molecules and solids were relaxed in rev-vdW-DF2 too, in cells and meshes of their own, and each method has one cutoff for them and the slab. Atoms count as bonded within 1.22 times the sum of their covalent radii plus 0.1 Å, and hollows of different stacking aren't told apart. Wavenumbers are with the slab held still, so by the reduced mass the stretch of a bond to one of its atoms is too low, by up to about half where that atom is much the lighter.", "search": "The learned potential PET-MAD relaxed 112 starts, which were made by docking it at random sites. It then tried 64 changes to the lowest. Another learned potential relaxed 144 more starts. DFT relaxed 5 of the proposed structures.", "known_errors": ["Against 9 binding energies of H, O and small molecules on Ru, Rh and Ir, derived from measurements, the mean absolute error was 0.33 eV (29% of the mean size) in rev-vdW-DF2, 0.49 (43%) in r²SCAN+rVV10, 0.33 (29%) in optB88-vdW and 0.29 (25%) in RPBE. In rev-vdW-DF2, all of them were too strong. RPBE's error is mostly that of NH₃ and two alkanes, which it binds too weakly or not at all. In rev-vdW-DF2, 7 differences between them of over 0.2 eV (0.61 on average) were 25% off, and 100% had the right sign. So rev-vdW-DF2 missed our pass mark (0.2 eV and 25%, with differences under 50% off and 85% right in sign). Trends between faces are barely tested. No measured case had a halogen, a precursor or a large ligand, or was on Mo or a compound.", "In all 26 whole reactions that were checked against tabulated enthalpies (of metal halides, carbonyls and RuO₄), all four methods put the way from the gaseous precursor to the film too far uphill, by a mean 1.6 to 1.9 eV a molecule (47% to 57% of the mean size). Their spread doesn't show this error, and how it's shared among the steps is unknown.", "A random 75 early fragments were searched again, about three times as hard and from another seed. In rev-vdW-DF2 that found a state over 0.1 eV lower (3% of a mean formation energy) in 6 of them, by at most 0.8 eV. The larger ones among them had had about 50 to 65 starts on PET-MAD, where later ones have 112."], "first_starts_that_became_something_else_on_PET-MAD": {"Ni(CH3)* + Cl*": 3, "NiCl* + CH3*": 1}, "formation_energy_eV": {"reaction": "Ni(solid) + CH4(g) + HCl(g) → Ni(CH3)Cl* + H2(g)", "rev-vdW-DF2": -0.06, "r²SCAN+rVV10": -0.06, "optB88-vdW": -0.16, "RPBE": 0.59, "range": "0.75 eV, 345% of their mean size (0.10 eV without RPBE)", "signs": "differ, but only by RPBE's"}, "in_rev-vdW-DF2": {"bonded": "Ni to 2 Al and 2 Ni; C to 1 Al; Cl to 1 Al", "bonds_to_the_slab_Å": {"Ni1–Al(s)": [2.41, 2.79], "Ni1–Ni(s)": [2.48, 2.48], "C2–Al(s)": [2.32], "Cl6–Al(s)": [2.34]}, "own_bonds_Å": {"Ni1–C2": 1.92, "C2–H3": 1.11, "C2–H4": 1.11, "C2–H5": 1.11, "Ni1–Cl6": 2.18}, "bader_charge_e": -1.04, "bader_charges_e": {"Ni1": 0.07, "C2": -0.48, "H3": 0.03, "H4": 0.02, "H5": 0.03, "Cl6": -0.7}, "work_function_eV": {"clean": 4.89, "with_it": 4.68}, "d_band_centre_of_the_bonded_atoms_when_clean_eV": -1.53, "largest_move_of_a_slab_atom_Å": 0.14, "poses_and_their_eV_above_it_on_the_structures_mesh": [["Ni to 2 Al and 2 Ni; C to 1 Al; Cl to 1 Al", 0.0], ["Ni to 2 Al and 2 Ni; C to 1 Ni; Cl to 1 Ni", 0.2], ["Ni to 2 Al and 2 Ni; C to 1 Ni; Cl to 1 Al", 0.21], ["Ni to 2 Al and 2 Ni; C to 1 Ni; Cl to 1 Ni", 0.24], ["Ni to 2 Al and 1 Ni; C to 1 Al; Cl to 1 Ni", 0.29]], "structure_Å": "Ni1 0.00 0.00 1.73; C2 -1.45 1.03 2.45; H3 -0.81 1.70 3.05; H4 -2.31 1.65 2.12; H5 -1.87 0.21 3.05; Cl6 1.69 -1.20 2.41; Al(s) -1.46 1.03 0.13; Al(s) 1.83 -1.30 0.08; Ni(s) 1.09 1.16 -0.17; Ni(s) -0.73 -1.42 -0.17"}, "run_times": ["a search for a fragment's poses with the learned potential PET-MAD (70 atoms): 341 s on 16 vCPUs (AMD EPYC).", "relaxations with a learned potential, and not DFT (70 atoms): 24 s on one shared H100.", "rev-vdW-DF2 relaxation of a slab, 6 runs (64 to 70 atoms): 23 to 120 s each on 16 vCPUs (AMD EPYC).", "rev-vdW-DF2 single point on a slab, with a search for lower electronic states, 3 runs (64 to 70 atoms): 11 to 228 s each on 16 vCPUs (AMD EPYC).", "r²SCAN+rVV10 single point on a slab, with a search for lower electronic states, 2 runs (64 to 70 atoms): 71 to 119 s each on 16 vCPUs (AMD EPYC).", "optB88-vdW single point on a slab, with a search for lower electronic states, 2 runs (64 to 70 atoms): 18 to 45 s each on 16 vCPUs (AMD EPYC).", "RPBE single point on a slab, with a search for lower electronic states, 2 runs (64 to 70 atoms): 17 to 40 s each on 16 vCPUs (AMD EPYC).", "rev-vdW-DF2 force constants of an adsorbate by finite differences in the DFT code (70 atoms): 524 s on 16 vCPUs (AMD EPYC)."]}